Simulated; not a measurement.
{"formula": "BaPt2InGa", "space_group": "P4/nmm", "property": "plasma frequency and Fermi velocity", "method": {"name": "r²SCAN", "program": "The DFT code and BoltzTraP2 26.3.1", "known_error": "In our tests on 28 metals, its plasma frequencies missed the measured ones by 13% in the median and were mostly too high, most of all in the magnets Fe and FeSn, at 1.7 and 2.6 times the measured."}, "notes": ["BoltzTraP2 interpolated the bands from 228 irreducible k-points. The sums over the Fermi surface are at 300 K, without spin–orbit coupling. The plasma frequency is Drude's, unscreened. All electrons are taken to have one mean free path λ, which isn't calculated. Correlations that make electrons heavier are left out."], "values": {"plasma_frequency_eV": 4.75, "rms_fermi_velocity_1e5_m_per_s": 6.28, "resistivity_times_mean_free_path_1e-16_ohm_m2": 14.2, "lowest_plasma_frequency_eV": 3.44, "highest_plasma_frequency_eV": 5.29, "resistivity_times_mean_free_path_along_best_axis_1e-16_ohm_m2": 11.2, "resistivity_times_mean_free_path_along_worst_axis_1e-16_ohm_m2": 30.1}, "structure": {"origin_choice": 2, "cell": {"a": 4.595, "c": 10.652}, "sites": [["Ba", "2c", 0.25, 0.25, 0.2341], ["Pt", "2a", 0.75, 0.25, 0], ["Pt", "2c", 0.25, 0.25, 0.648], ["In", "2b", 0.75, 0.25, 0.5], ["Ga", "2c", 0.25, 0.25, 0.8906]], "relaxed_in": "r²SCAN", "starting_structure": "a calculated one from the Open Quantum Materials Database"}, "ground_state": {"method": "r²SCAN", "program": "dft", "energy_above_hull_meV_per_atom": 2, "magnetic_order": "none"}, "notes_on_the_results": {"notes": ["The plasma frequency is 5.29 eV in the ab plane and 3.44 along c, with a root mean square of 4.75. On their own k-mesh, these sums have 0.49 states per eV and atom at the Fermi level.", "The resistivity times λ is 11.2 × 10⁻¹⁶ Ω m² in the ab plane and 30.1 along c, with a harmonic mean of 14.2."]}, "run_times": {"this_property": ["r²SCAN single point with band energies (10 atoms, 196 k-points, bands at 40 k-points): 20 s on 4 vCPUs (AMD EPYC).", "r²SCAN single point with band energies, 4 runs (10 atoms, 196 k-points): from 9 s (bands at 105 k-points) to 20 s (bands at 320 k-points) on 16 vCPUs (AMD EPYC), summing to 57 s.", "BoltzTraP2, band interpolation and Boltzmann transport, 3 runs (10 atoms, 10 bands): from 4 s (105 irreducible k-points) to 5 s (228 irreducible k-points) on 4 vCPUs (AMD EPYC), summing to 14 s.", "Together these used 17 vCPU-minutes."]}}